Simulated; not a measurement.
{"formula": "Ce2PmSmN4", "space_group": "P2/m", "property": "band gap", "method": {"name": "HSE06, without phonons or spin–orbit coupling", "program": "our DFT code", "known_error": "In our tests HSE06 left no gap in two magnets that are measured to have one of about 1 eV or more."}, "notes": ["The calculation keeps the crystal's symmetry, so it could miss a gap that needs orbitals or charges to order, or atoms to pair.", "The remaining notes are on the crystal's structure and ground state.", "Pm and Sm are calculated as trivalent, with their 4f electrons held in the core, so those moments and levels are left out. Their PAW files are pslibrary's, regenerated with an added f projector that was set by agreement with VASP.", "r²SCAN leaves the 4f electron of trivalent Ce at the Fermi level, which can make an insulator a metal. A partly filled 4f shell has several states in r²SCAN, and a calculation can end in one that is up to 0.1 eV per atom above the lowest.", "r²SCAN can give a metal moments that are too large, or that the real one lacks, and can choose the wrong order."], "caution": "The crystal's structure or ground state is in some doubt; see the notes after the results.", "values": {"band_gap_eV": 0.0, "sizes_of_the_largest_moments_within_atomic_spheres_μB": {"Ce": 0.82}}, "structure": {"cell": {"a": 6.213, "b": 3.585, "c": 6.209, "beta": 109.44}, "sites": [["Ce", "1a", 0, 0, 0], ["Ce", "1f", 0, 0.5, 0.5], ["Pm", "1e", 0.5, 0.5, 0], ["Sm", "1g", 0.5, 0, 0.5], ["N", "2m", 0.2432, 0, 0.7462], ["N", "2n", 0.2444, 0.5, 0.2497]], "relaxed_in": "r²SCAN", "starting_structure": "a calculated one from the Alexandria database"}, "ground_state": {"method": "r²SCAN", "program": "our DFT code", "energy_above_hull_meV_per_atom": 0, "band_gap_eV": 0.0, "magnetic_order_without_the_4f_moments_of_Pm_and_Sm": "antiferromagnetic", "kind_of_order_is_decided_in_this_method": false}, "notes_on_the_results": {"notes": ["The remaining notes are on the crystal's structure and ground state.", "The magnetic order is undecided, since the lowest states are too close to rank with confidence."]}, "run_times": {"this_property": ["Our DFT code, HSE06 single point with band energies (16 atoms, 70 k-points, bands at 10 k-points, spin-polarised): 87 min on 16 vCPUs (Intel Xeon).", "Our DFT code, PBEsol+U single point, 3 runs (16 atoms, 8 k-points, spin-polarised): 12 s to 2.7 min each on 4 vCPUs (Intel Xeon), summing to 3.7 min.", "Our DFT code, PBEsol+U search for the lowest filling of the orbitals (16 atoms, 8 k-points, spin-polarised, light settings): 94 s on 4 vCPUs (Intel Xeon).", "Our DFT code, HSE06 single point with band energies, with its SCF unconverged, 2 runs (16 atoms, 70 k-points, bands at 10 k-points, spin-polarised): 3.5 to 5.5 min each on 16 vCPUs.", "Together these used 26 vCPU-hours."]}}